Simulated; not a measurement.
{"material": "amorphous As₂₀Si₉Te₄₁Se₃₀", "family": "infrared chalcogenide glasses", "design": {"base": "Te", "second": "Se", "second_percent": 30, "third": "Si", "third_percent": 9, "fourth": "As", "fourth_percent": 20}, "nominal_atomic_percent": {"As": 20.0, "Se": 30.0, "Si": 9.0, "Te": 41.0}, "method": "One cell of this glass, which learned potentials quenched from the melt and DFT then relaxed. One cell's values scatter about the glass's. The melts were cooled under a load, which was chosen to bring six trial glasses near their measured densities. So fast a quench leaves more disorder than a real glass has, and the composition may really crystallise or unmix. VASP then calculated the cells in r²SCAN+rVV10 at one k-point, without spin. A cell counts as relaxed if no force is over 0.15 eV/Å. A learned potential proposes how the ions follow a strain or a field, and directions in which it slides are pinned. That can leave one cell's modulus a fifth too high. The moduli are Voigt's averages, an upper bound. Neighbours are counted within 0.4 Å of the sum of their covalent radii but not across four-membered rings, and their means are over the atoms. The mean bond length averages each kind of bond's median. The formation energy is from the elements' crystals and molecules, whose runs had their own cutoff and k-meshes, with no correction. The electrons' responses are plain r²SCAN's. The spectrum is of independent electrons on a finer mesh, with the empty bands raised by HSE06's shift. Tauc's line is fitted where α is 100,000 to 400,000 per cm. The index is at 1550 nm, from that spectrum alone. The index leaves out the defects' absorption, below the Tauc gap or under 0.25 eV in r²SCAN. A nearly gapless cell's index can be a fifth from the others'.", "check_against_measurements": {"summary": "Against measurements on chalcogenide films and glasses, this method's mean error, and its root-mean-square error in a change, were: density 3% low and 4% (32 cases, and 1 with no value); Young's modulus 14% low and 20% (32 cases); index 7% high and 11% (18 cases); dielectric constant κ 4% high and 24% (8 cases, and 2 with no value); Tauc gap 22% low and 29% (27 cases). Over amorphous materials of all sorts, they were 1% high and 2% for 50 bond lengths, and 1% high and 13% for 53 coordination numbers. Between like materials the Tauc gap did no better than predicting no change. There were too few cases to judge dielectric constant κ. No formation energy or thermal conductivity was compared.", "properties": {"density": {"bar": "met", "least_change_taken_as_resolved": "10%"}, "Young's modulus": {"bar": "missed, with an error in a change of 20%, against a bar of 13% and 44% for predicting no change", "least_change_taken_as_resolved": "22%"}, "refractive index": {"bar": "missed, with an error in a change of 11%, against a bar of 3.5% and 22% for predicting no change", "least_change_taken_as_resolved": "13%"}, "mean bond length": {"bar": "missed, with an error in a change of 2.7% among films, against a bar of 2% and 22% for predicting no change", "least_change_taken_as_resolved": "4%"}, "mean coordination number": {"bar": "missed, with an error in a change of 13% (15% among films), against a bar of 10% and 69% for predicting no change", "least_change_taken_as_resolved": "17%"}}, "failed": {"Tauc gap, between like materials": "an error in a change of 29%, against a bar of 9% and 24% for predicting no change"}}, "atoms_in_the_cell": {"As": 20, "Se": 30, "Si": 9, "Te": 41}, "density_g_per_cm3": 4.81, "youngs_modulus_gpa": 16.451, "mean_coordination": 2.46, "mean_bond_length_angstrom": 2.543, "formation_energy_ev_per_atom": -0.044, "static_dielectric_constant": 18.785, "refractive_index": 3.482, "tauc_gap_ev": 0.937, "bulk_modulus_gpa": 14.194, "shear_modulus_gpa": 6.294, "electronic_dielectric_constant": 10.805, "hse06_gap_between_levels_at_gamma_ev": 1.269, "failures": [], "structure_from_the_learned_potential": {"cubic_cell_side_angstrom": 14.705, "positions_angstrom": {"As": [[2.462, 14.35, 8.774], [13.726, 8.639, 0.382], [10.916, 6.88, 8.879], [7.449, 7.579, 5.054], [12.392, 5.902, 5.793], [14.357, 10.092, 2.298], [2.454, 12.723, 0.59], [5.756, 0.49, 4.77], [11.805, 12.075, 0.65], [3.669, 1.299, 10.212], [12.318, 12.42, 9.385], [14.66, 3.162, 3.008], [3.71, 6.108, 8.559], [5.861, 10.198, 12.973], [9.773, 6.174, 13.074], [14.56, 1.369, 13.155], [0.939, 13.509, 10.579], [10.535, 3.875, 12.467], [10.391, 5.241, 7.051], [4.617, 4.229, 12.729]], "Se": [[12.31, 0.41, 13.179], [9.792, 10.126, 8.182], [1.055, 4.498, 4.653], [9.115, 13.153, 10.517], [12.155, 0.128, 9.581], [3.579, 11.542, 10.936], [9.77, 12.877, 14.235], [3.806, 9.796, 14.185], [7.089, 9.98, 5.422], [7.374, 7.243, 7.518], [14.656, 2.524, 11.002], [3.083, 0.139, 12.705], [10.033, 3.053, 0.025], [5.034, 11.121, 2.772], [2.126, 5.452, 10.277], [1.227, 8.782, 11.594], [10.92, 11.407, 2.793], [12.083, 5.316, 10.276], [6.119, 12.568, 13.49], [5.609, 14.537, 10.241], [0.8, 11.65, 13.814], [12.393, 11.637, 11.697], [13.818, 3.294, 14.435], [4.476, 8.082, 9.778], [14.617, 12.027, 8.941], [1.861, 9.112, 2.139], [0.703, 0.981, 7.774], [6.487, 10.719, 9.1], [9.072, 9.954, 11.871], [1.655, 1.403, 2.747]], "Si": [[2.355, 10.504, 12.587], [2.989, 7.302, 11.309], [4.611, 13.387, 11.968], [10.186, 11.953, 12.184], [12.015, 1.946, 0.125], [7.676, 9.498, 7.568], [2.768, 11.179, 2.449], [14.361, 0.637, 9.777], [8.59, 11.016, 9.907]], "Te": [[13.216, 7.744, 7.924], [11.478, 4.142, 3.715], [6.856, 3.917, 14.102], [6.465, 5.309, 1.853], [6.197, 13.171, 6.362], [7.408, 9.191, 0.21], [4.461, 2.837, 7.898], [3.824, 8.623, 5.701], [3.02, 11.07, 6.598], [5.908, 0.89, 1.04], [8.841, 13.05, 5.583], [1.9, 7.069, 6.871], [13.069, 6.412, 1.675], [13.052, 1.928, 4.802], [5.633, 8.58, 2.219], [12.219, 12.713, 4.58], [4.133, 6.708, 13.468], [2.979, 2.953, 14.408], [11.304, 9.547, 14.693], [11.442, 3.156, 8.221], [7.813, 6.766, 11.405], [10.291, 6.539, 2.284], [7.928, 14.342, 2.558], [11.845, 0.6, 2.261], [14.03, 3.951, 6.74], [12.88, 10.422, 6.208], [2.354, 4.938, 1.522], [4.377, 4.221, 3.367], [10.059, 8.073, 4.632], [7.378, 3.656, 4.817], [7.583, 2.027, 7.199], [3.473, 1.468, 5.751], [8.385, 2.671, 11.483], [4.271, 14.196, 2.786], [1.658, 12.303, 4.468], [13.543, 8.55, 4.247], [9.961, 0.651, 6.783], [12.025, 7.161, 12.146], [9.235, 2.055, 3.271], [0.402, 14.114, 1.676], [7.847, 4.617, 9.627]]}}, "structure_relaxed_by_dft": {"cubic_cell_side_angstrom": 14.78, "positions_angstrom": {"As": [[2.572, 14.302, 8.857], [13.799, 8.609, 0.53], [10.965, 6.669, 8.809], [7.615, 7.811, 4.979], [12.384, 5.661, 5.609], [14.426, 10.133, 2.454], [2.273, 12.939, 0.821], [5.991, 0.53, 5.054], [11.671, 11.961, 0.856], [3.581, 1.178, 10.474], [12.414, 12.353, 9.302], [0.144, 3.395, 2.725], [3.875, 6.164, 8.774], [5.963, 10.341, 13.159], [9.762, 6.062, 13.132], [14.728, 1.435, 13.198], [0.916, 13.37, 10.493], [10.41, 3.745, 12.383], [10.407, 5.02, 6.977], [4.706, 4.54, 12.891]], "Se": [[12.601, 0.209, 13.207], [9.946, 10.048, 8.369], [1.163, 4.406, 4.686], [9.314, 13.139, 10.576], [12.282, 14.779, 9.471], [3.7, 11.628, 11.071], [9.965, 12.926, 14.195], [3.896, 10.103, 14.409], [7.427, 10.201, 5.471], [7.52, 7.319, 7.42], [0.076, 2.367, 10.938], [3.094, 0.102, 12.781], [9.934, 2.716, 14.577], [5.003, 11.393, 2.982], [2.264, 5.575, 10.535], [1.308, 8.966, 11.771], [10.255, 11.822, 2.818], [12.226, 5.209, 10.261], [6.273, 12.728, 13.575], [5.687, 14.721, 10.454], [0.806, 11.79, 13.978], [12.607, 11.597, 11.642], [13.684, 3.313, 14.35], [4.595, 8.175, 9.973], [14.701, 11.965, 8.768], [1.915, 9.294, 2.218], [0.864, 0.882, 7.747], [6.636, 10.761, 9.148], [9.209, 9.96, 12.014], [1.582, 1.549, 2.021]], "Si": [[2.432, 10.694, 12.777], [3.064, 7.488, 11.507], [4.714, 13.464, 12.09], [10.424, 11.919, 12.204], [12.006, 1.811, 14.697], [7.848, 9.557, 7.603], [2.724, 11.39, 2.664], [14.498, 0.478, 9.691], [8.715, 11.004, 10.035]], "Te": [[13.217, 7.574, 7.792], [11.467, 3.885, 3.578], [6.862, 4.165, 14.369], [6.388, 5.695, 1.89], [6.244, 13.39, 6.794], [7.472, 9.505, 0.423], [4.364, 2.877, 7.955], [3.902, 8.665, 5.773], [3.179, 11.122, 6.718], [5.766, 1.039, 1.254], [9.001, 13.44, 6.375], [2.08, 7.063, 7.051], [13.052, 6.329, 1.672], [13.229, 1.772, 4.557], [5.637, 8.89, 2.385], [12.131, 12.446, 4.443], [4.156, 6.964, 13.734], [2.937, 3.192, 14.361], [11.373, 9.438, 0.06], [11.296, 2.876, 8.206], [7.794, 6.803, 11.529], [10.306, 6.342, 2.118], [7.828, 14.123, 2.001], [11.768, 0.476, 2.115], [14.079, 3.773, 6.516], [12.442, 10.15, 6.148], [2.172, 5.06, 1.52], [4.632, 4.285, 3.552], [10.232, 8.034, 4.421], [7.263, 4.126, 4.797], [7.036, 2.495, 7.104], [3.602, 1.486, 5.52], [8.124, 2.745, 11.525], [4.188, 14.451, 3.12], [1.609, 12.401, 4.739], [14.244, 8.708, 4.635], [9.911, 1.255, 6.079], [12.037, 6.96, 12.154], [9.215, 1.571, 2.964], [0.253, 14.095, 2.1], [7.781, 4.747, 9.677]]}}, "run_times": ["melt and quench on a learned NEP in LAMMPS, and an anneal on PET-MAD-S 1.6, 6 runs (100 atoms): 1,226 to 1,433 s each on 4 vCPUs (AMD EPYC).", "r²SCAN+rVV10 relaxation in VASP, 6 runs (100 atoms): 904 to 2,633 s each on 16 vCPUs (AMD EPYC, Intel Xeon).", "r²SCAN response to a field in VASP, 3 runs (100 atoms): 1,656 to 2,762 s each on 16 vCPUs (AMD EPYC, Intel Xeon).", "r²SCAN+rVV10 force constants in VASP, 3 runs (100 atoms): 679 to 1,022 s each on 16 vCPUs (AMD EPYC).", "r²SCAN+rVV10 elastic constants in VASP, 6 runs (100 atoms): 1,016 to 2,105 s each on 16 vCPUs (AMD EPYC, Intel Xeon).", "HSE06 levels in VASP, 4 runs (100 atoms): 185 to 376 s each on 16 vCPUs (AMD EPYC, Intel Xeon).", "r²SCAN optical spectrum in VASP, 4 runs (100 atoms): 469 to 780 s each on 16 vCPUs (AMD EPYC, Intel Xeon).", "r²SCAN response to a field in VASP, with no result: 118 s on 16 vCPUs (AMD EPYC)."]}